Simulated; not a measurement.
{"formula": "SrMg2PtIn", "space_group": "I4mm", "property": "plasma frequency and Fermi velocity", "method": {"name": "r²SCAN", "program": "The DFT code and BoltzTraP2 26.3.1", "known_error": "In our tests on 28 metals, its plasma frequencies missed the measured ones by 13% in the median and were mostly too high, most of all in the magnets Fe and FeSn, at 1.7 and 2.6 times the measured."}, "notes": ["BoltzTraP2 interpolated the bands from 387 irreducible k-points. The sums over the Fermi surface are at 300 K, without spin–orbit coupling. The plasma frequency is Drude's, unscreened. All electrons are taken to have one mean free path λ, which isn't calculated. Correlations that make electrons heavier are left out."], "structure": {"cell": {"a": 4.439, "c": 12.564}, "sites": [["Sr", "2a", 0, 0, 0], ["Mg", "4b", 0, 0.5, 0.2238], ["Pt", "2a", 0, 0, 0.6019], ["In", "2a", 0, 0, 0.3858]], "relaxed_in": "r²SCAN", "starting_structure": "a calculated one from the Open Quantum Materials Database"}, "values": {"plasma_frequency_eV": 5.58, "rms_fermi_velocity_1e5_m_per_s": 7.51, "resistivity_times_mean_free_path_1e-16_ohm_m2": 12.6, "lowest_plasma_frequency_eV": 5.44, "highest_plasma_frequency_eV": 5.84, "resistivity_times_mean_free_path_along_best_axis_1e-16_ohm_m2": 12.6, "resistivity_times_mean_free_path_along_worst_axis_1e-16_ohm_m2": 12.7}, "ground_state": {"method": "r²SCAN", "program": "dft", "energy_above_hull_meV_per_atom": 81, "magnetic_order": "none"}, "notes_on_the_results": {"notes": ["The plasma frequency is 5.44 eV in the ab plane and 5.84 along c, with a root mean square of 5.58. On their own k-mesh, these sums have 0.52 states per eV and atom at the Fermi level.", "The resistivity times λ is 12.6 × 10⁻¹⁶ Ω m² in the ab plane and 12.7 along c, with a harmonic mean of 12.6."]}, "run_times": {"this_property": ["r²SCAN single point with band energies, 4 runs (5 atoms, 400 k-points): from 23 s (bands at 65 k-points) to 33 s (bands at 161 k-points) on 4 vCPUs, summing to 1.8 min.", "r²SCAN single point with band energies (5 atoms, 400 k-points, bands at 387 k-points): 12 s on 16 vCPUs (AMD EPYC).", "BoltzTraP2, band interpolation and Boltzmann transport, 3 runs (5 atoms, 5 bands): from 14 s (387 irreducible k-points) to 16 s (161 irreducible k-points) on 4 vCPUs (AMD EPYC), summing to 45 s.", "Together these used 13 vCPU-minutes."]}}